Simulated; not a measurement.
{"formula": "Li2Pt", "space_group": "P6/mmm", "property": "plasma frequency and Fermi velocity", "method": {"name": "r²SCAN", "program": "The DFT code and BoltzTraP2 26.3.1", "known_error": "In our tests on 28 metals, its plasma frequencies missed the measured ones by 13% in the median and were mostly too high, most of all in the magnets Fe and FeSn, at 1.7 and 2.6 times the measured."}, "notes": ["BoltzTraP2 interpolated the bands from 390 irreducible k-points. The sums over the Fermi surface are at 300 K, without spin–orbit coupling. The plasma frequency is Drude's, unscreened. All electrons are taken to have one mean free path λ, which isn't calculated. Correlations that make electrons heavier are left out."], "structure": {"cell": {"a": 4.165, "c": 2.66}, "sites": [["Li", "2c", "1/3", "2/3", 0], ["Pt", "1b", 0, 0, 0.5]], "relaxed_in": "r²SCAN", "starting_structure": "a measured one from the Crystallography Open Database"}, "values": {"plasma_frequency_eV": 5.96, "rms_fermi_velocity_1e5_m_per_s": 9.1, "resistivity_times_mean_free_path_1e-16_ohm_m2": 13.3, "lowest_plasma_frequency_eV": 3.95, "highest_plasma_frequency_eV": 8.68, "resistivity_times_mean_free_path_along_best_axis_1e-16_ohm_m2": 6.68, "resistivity_times_mean_free_path_along_worst_axis_1e-16_ohm_m2": 26.3}, "ground_state": {"method": "r²SCAN", "program": "dft", "energy_above_hull_meV_per_atom": 0, "magnetic_order": "none"}, "notes_on_the_results": {"notes": ["The plasma frequency is 3.95 eV in the ab plane and 8.68 along c, with a root mean square of 5.96. On their own k-mesh, these sums have 0.22 states per eV and atom at the Fermi level.", "The resistivity times λ is 26.3 × 10⁻¹⁶ Ω m² in the ab plane and 6.68 along c, with a harmonic mean of 13.3."]}, "run_times": {"this_property": ["r²SCAN single point with band energies, 3 runs (3 atoms, 1,500 k-points): from 6 s (bands at 144 k-points) to 7 s (bands at 390 k-points) on 4 vCPUs (AMD EPYC), summing to 19 s.", "BoltzTraP2, band interpolation and Boltzmann transport, 2 runs (3 atoms, 3 bands): 7 s (144 irreducible k-points) and 8 s (390 irreducible k-points) on 4 vCPUs (AMD EPYC).", "Together these used 2.3 vCPU-minutes."]}}